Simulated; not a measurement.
{"material": "amorphous Zn₆₆Sn₃₄ oxide", "family": "amorphous oxide semiconductors", "design": {"base": "Zn", "second": "Sn", "second_percent": 34, "third": null, "third_percent": 0, "fourth": null, "fourth_percent": 0}, "nominal_atomic_percent": {"O": 57.26, "Sn": 14.53, "Zn": 28.21}, "method": "One cell of this glass, which learned potentials quenched from the melt and DFT then relaxed. One cell's values scatter about the glass's. Springs kept the hot anions from pairing. So fast a quench leaves more disorder than a real glass has, and the composition may really crystallise or unmix. VASP then calculated the cells in r²SCAN+rVV10 at one k-point, without spin. A cell counts as relaxed if no force is over 0.15 eV/Å. A learned potential proposes how the ions follow a strain or a field, and directions in which it slides are pinned. That can leave one cell's modulus a fifth too high. The moduli are Voigt's averages, an upper bound. Neighbours are counted within 1.32 times the cation's usual distance to its three nearest anions, and their means are over the cations. The mean bond length averages each kind of bond's median. The formation energy is from the elements' crystals and molecules, whose runs had their own cutoff and k-meshes, with no correction. The electrons' responses are plain r²SCAN's. ε∞ is from our DFT code, by perturbation theory on a 3×3×3 mesh, with the cells as VASP had relaxed them. The ions' part of κ is VASP's, with Born charges from a finite field at one k-point. The spectrum is VASP's, of independent electrons on a 3×3×3 mesh, with the empty bands raised by HSE06's shift. Tauc's line is fitted where α is 30,000 to 200,000 per cm, and no gap is given where it ends well below the cells' lowest transitions. The index is at 633 nm, from our DFT code's ε∞, with that spectrum's dispersion.", "check_against_measurements": {"summary": "Against measurements on dense films and bulk glasses of oxides and oxynitrides, this method's mean error, and its root-mean-square error in a change, were: density 1% low and 5% (45 cases); Young's modulus 18% low and 21% (29 cases); index 1% high and 3% (34 cases); dielectric constant κ 3% low and 37% (76 cases); Tauc gap 13% low and 23% (31 cases, and 1 with no value). Over amorphous materials of all sorts, they were 1% high and 2% for 50 bond lengths, and 1% high and 13% for 53 coordination numbers. No formation energy or thermal conductivity was compared. Those cases had ε∞ from VASP's finite field at one k-point, so the index and κ with our DFT code's ε∞ haven't been compared with measurements.", "properties": {"density": {"bar": "met", "least_change_taken_as_resolved": "12%"}, "Young's modulus": {"bar": "missed, with an error in a change of 21% (23% among films), against a bar of 11% and 64% for predicting no change", "least_change_taken_as_resolved": "26%"}, "refractive index": {"bar": "missed, with an error in a change of 4.1% among films, against a bar of 3.5% and 19% for predicting no change", "least_change_taken_as_resolved": "7%"}, "dielectric constant κ": {"bar": "missed, with an error in a change of 37% (45% among films), against a bar of 15% and 90% for predicting no change", "least_change_taken_as_resolved": "57%"}, "mean bond length": {"bar": "missed, with an error in a change of 2.7% among films, against a bar of 2% and 22% for predicting no change", "least_change_taken_as_resolved": "4%"}, "mean coordination number": {"bar": "missed, with an error in a change of 13% (15% among films), against a bar of 10% and 69% for predicting no change", "least_change_taken_as_resolved": "17%"}}}, "atoms_in_the_cell": {"O": 59, "Sn": 15, "Zn": 29}, "density_g_per_cm3": 6.167, "youngs_modulus_gpa": 115.068, "mean_coordination": 4.909, "mean_bond_length_angstrom": 2.034, "formation_energy_ev_per_atom": -1.642, "static_dielectric_constant": 13.728, "refractive_index": 2.154, "bulk_modulus_gpa": 112.43, "shear_modulus_gpa": 43.278, "electronic_dielectric_constant": 4.37, "hse06_gap_between_levels_at_gamma_ev": 2.203, "failures": [], "structure_from_the_learned_potential": {"cubic_cell_side_angstrom": 10.769, "positions_angstrom": {"O": [[6.837, 10.472, 5.107], [1.182, 9.87, 7.06], [8.136, 2.396, 5.207], [3.268, 5.167, 7.323], [1.158, 5.029, 8.902], [4.072, 3.245, 9.248], [9.076, 10.72, 3.596], [2.571, 2.51, 4.978], [6.591, 1.204, 2.161], [5.125, 10.279, 7.745], [9.196, 2.407, 1.472], [10.383, 4.902, 0.658], [6.625, 3.539, 10.644], [1.716, 2.821, 10.578], [2.622, 7.993, 2.58], [6.493, 9.073, 9.61], [0.877, 2.434, 2.658], [9.248, 5.385, 6.271], [8.05, 9.221, 1.455], [0.733, 3.993, 6.124], [3.114, 8.22, 5.096], [7.673, 1.437, 9.54], [4.33, 3.2, 1.702], [1.345, 10.152, 4.316], [7.129, 4.414, 2.51], [5.676, 7.954, 6.464], [3.595, 5.552, 0.268], [3.602, 10.743, 5.475], [3.637, 0.653, 2.682], [8.616, 10.312, 7.245], [3.28, 8.269, 8.481], [2.164, 1.88, 7.646], [2.151, 4.847, 2.986], [0.317, 7.452, 8.117], [9.964, 4.632, 3.717], [7.442, 6.862, 4.002], [0.992, 7.808, 10.652], [9.929, 7.444, 2.812], [4.95, 0.886, 10.192], [4.853, 6.04, 2.536], [6.071, 6.024, 8.719], [9.864, 8.366, 5.373], [7.297, 3.54, 7.892], [8.821, 5.342, 9.206], [2.587, 10.475, 9.774], [5.547, 3.254, 4.306], [10.331, 9.972, 9.53], [1.074, 6.529, 5.102], [0.232, 10.174, 1.752], [4.233, 5.724, 4.992], [9.128, 7.458, 10.603], [9.931, 2.505, 8.336], [6.436, 5.15, 6.021], [10.557, 1.4, 5.67], [8.061, 7.593, 7.902], [6.687, 6.58, 0.839], [4.231, 8.615, 0.463], [5.376, 9.099, 3.24], [5.146, 2.181, 7.048]], "Sn": [[8.734, 0.467, 5.466], [0.99, 3.679, 4.176], [2.817, 6.514, 3.912], [7.697, 5.576, 7.499], [1.717, 0.78, 5.949], [5.866, 2.418, 9.01], [5.987, 5.311, 4.07], [3.303, 9.722, 3.633], [9.73, 6.456, 4.599], [4.511, 9.679, 9.589], [7.235, 7.271, 9.805], [1.424, 9.065, 8.926], [10.589, 6.179, 9.86], [5.497, 4.763, 1.013], [9.904, 9.148, 0.552]], "Zn": [[6.517, 3.14, 6.085], [3.948, 8.934, 6.727], [0.154, 2.986, 0.808], [9.05, 4.449, 1.994], [5.341, 0.531, 6.079], [2.745, 7.411, 0.685], [3.926, 2.396, 3.587], [7.612, 1.706, 0.644], [1.167, 8.514, 5.637], [8.575, 3.417, 9.429], [6.825, 9.24, 7.588], [4.817, 6.241, 6.892], [9.646, 8.538, 7.316], [5.324, 7.844, 1.778], [7.18, 2.566, 3.392], [3.407, 3.245, 6.871], [2.94, 1.603, 9.6], [9.31, 0.675, 8.705], [6.382, 8.427, 4.791], [3.26, 5.051, 9.229], [4.779, 1.245, 1.292], [7.142, 10.262, 2.864], [10.493, 9.242, 3.478], [2.592, 3.975, 1.189], [10.333, 1.061, 2.556], [9.72, 3.247, 6.416], [1.321, 5.689, 6.981], [8.09, 7.368, 2.15], [0.951, 3.093, 8.654]]}}, "structure_relaxed_by_dft": {"cubic_cell_side_angstrom": 10.755, "positions_angstrom": {"O": [[6.823, 10.46, 5.105], [1.192, 9.848, 7.049], [8.134, 2.389, 5.202], [3.256, 5.172, 7.313], [1.168, 5.024, 8.908], [4.087, 3.257, 9.272], [9.053, 10.702, 3.582], [2.568, 2.511, 4.971], [6.585, 1.202, 2.164], [5.111, 10.288, 7.743], [9.177, 2.397, 1.415], [10.389, 4.897, 0.67], [6.635, 3.521, 10.633], [1.73, 2.814, 10.568], [2.611, 7.983, 2.571], [6.483, 9.069, 9.603], [0.843, 2.434, 2.664], [9.235, 5.383, 6.266], [8.035, 9.212, 1.438], [0.738, 3.988, 6.133], [3.115, 8.203, 5.084], [7.643, 1.398, 9.508], [4.332, 3.207, 1.704], [1.339, 10.14, 4.307], [7.131, 4.414, 2.507], [5.666, 7.956, 6.468], [3.599, 5.564, 0.271], [3.597, 10.728, 5.465], [3.637, 0.658, 2.683], [8.599, 10.292, 7.235], [3.284, 8.255, 8.471], [2.178, 1.872, 7.637], [2.137, 4.839, 2.978], [0.324, 7.429, 8.096], [9.935, 4.621, 3.72], [7.442, 6.86, 4.001], [0.985, 7.802, 10.642], [9.923, 7.43, 2.798], [4.948, 0.884, 10.187], [4.847, 6.032, 2.537], [6.056, 6.007, 8.725], [9.843, 8.362, 5.363], [7.304, 3.529, 7.884], [8.819, 5.324, 9.201], [2.577, 10.461, 9.766], [5.554, 3.249, 4.3], [10.312, 9.948, 9.505], [1.063, 6.516, 5.083], [0.238, 10.17, 1.737], [4.216, 5.683, 4.986], [9.114, 7.441, 10.59], [9.922, 2.503, 8.349], [6.434, 5.158, 6.016], [10.542, 1.387, 5.679], [8.048, 7.579, 7.897], [6.678, 6.57, 0.839], [4.221, 8.615, 0.466], [5.369, 9.084, 3.245], [5.13, 2.201, 7.035]], "Sn": [[8.725, 0.457, 5.455], [0.979, 3.681, 4.179], [2.819, 6.501, 3.902], [7.688, 5.559, 7.504], [1.716, 0.78, 5.946], [5.861, 2.412, 8.991], [5.981, 5.302, 4.066], [3.292, 9.711, 3.62], [9.7, 6.449, 4.591], [4.505, 9.675, 9.583], [7.221, 7.27, 9.794], [1.427, 9.047, 8.914], [10.577, 6.164, 9.854], [5.497, 4.76, 0.998], [9.899, 9.126, 0.548]], "Zn": [[6.517, 3.142, 6.076], [3.937, 8.943, 6.713], [0.163, 2.973, 0.794], [9.045, 4.431, 1.984], [5.332, 0.547, 6.067], [2.737, 7.402, 0.681], [3.933, 2.399, 3.589], [7.586, 1.657, 0.625], [1.163, 8.491, 5.628], [8.565, 3.404, 9.461], [6.819, 9.25, 7.586], [4.804, 6.245, 6.89], [9.634, 8.527, 7.313], [5.312, 7.833, 1.775], [7.188, 2.561, 3.384], [3.393, 3.263, 6.82], [2.947, 1.602, 9.594], [9.303, 0.675, 8.69], [6.381, 8.416, 4.795], [3.264, 5.044, 9.218], [4.769, 1.26, 1.292], [7.115, 10.239, 2.858], [10.48, 9.232, 3.472], [2.589, 3.986, 1.18], [10.295, 1.06, 2.544], [9.699, 3.25, 6.42], [1.307, 5.704, 6.985], [8.081, 7.352, 2.137], [0.962, 3.095, 8.627]]}}, "run_times": ["r²SCAN response to a field in our DFT code, 4 runs (98 to 103 atoms): 27 to 45 s each on one H100."]}